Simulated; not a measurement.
{"series": "XPS lines: the dangling bonds of one stack, in a stack of SiO₂ on Si(001)", "what_changes": "its site. The atom with the hole differs too, as each member says", "about": "These values are gathered from the members' own records, and the series may have further members that aren't given here. A pair of members is compared in the methods that have both. The methods disagree on it if two put it in opposite orders, each by more than any stated margin, and it's otherwise too close to tell if one is within that margin. Signs are counted likewise. A percentage is null where the mean size is within the margin. Agreement between methods doesn't show that they're right.", "quantities": [{"quantity": "the change that the defect makes in an atom's O 1s binding energy, in eV, with the defect in charge −1", "methods_and_checks": ["XPS binding energies by ΔSCF in VASP 6.6.1, with plane waves to 420 eV and PAW potentials, in the screened hybrid HSE06, the meta-GGA r²SCAN and the GGA PBEsol, each self-consistent. A binding energy is the total energy with one core electron taken from one atom, less the ground state's, with the atoms held. The valence electrons relax about the hole. The hole is spherical and has no spin, and the other core electrons are frozen, so there are no multiplets, spin–orbit splittings, satellites or widths. The structures were relaxed beforehand in our DFT code's HSE06. The runs have the one k-point (¼, ¼, ¼). The electron leaves the cell, and the hole's periodic images are removed by this study's own solution of Komsa and Pasquarello's model, with the layers' calculated optical permittivities. That leaves a lone hole at its nearest interface, with the thick layer on each side going on for ever, and with any layer of under 8.5 Å between them as it is. No layer has free carriers. The defect has the lowest form that a search found near its site, from starts that were built by rule or proposed by learned potentials. It's named as it was built, and its bonds show what it became. Only a few of the added and near atoms have a hole. Most near ones were picked for a bond to an added atom or for the largest change of their potential in our DFT code, so they aren't typical. Each charge has the spin that a search for lower electronic states found in our DFT code, and keeps it with the hole. Of the charges that stayed at the defect, those given are up to three that HSE06 has lowest as the Fermi level crosses the gap of Si, with the one at its top, and the neutral one of a bare O vacancy. None under −4 was tried, and those over +4 only for some impurities and added protons. The defect's own images are removed by that model too, with static permittivities, and its cell is lined up with the clean stack at the far atoms. Each binding energy is calculated as a difference from the same line in a gas, and put on an absolute scale by the measured O 1s at 539.9 eV in H₂O (as given in Huang, J. Chem. Theory Comput., 20, 7990, 2024). A shift uses no measured value. The valence edge of Si is its bulk's, at the layer's middle in the clean stack, in each functional's own bands, and a crystal's includes spin–orbit coupling. Its distance from this cell's last filled level is our DFT code's, with r²SCAN's for PBEsol. A measurement from the Fermi level is higher by that level's height over the edge. Against measurements, this study's HSE06 values (r²SCAN's at metals) were off on average by 0.32 eV (28.4%) in 55 shifts of atoms at interfaces or defects (with the right sign in 50 of the 51 of 0.3 eV or more), 0.33 eV (12.1%) in 16 shifts between layers (with the right sign in 16 of the 16 of 0.3 eV or more) and 0.42 eV (42% of a typical shift of 1 eV) in 38 lines counted from another element's or from a metal's Fermi level. Our marks are 25% with nine right signs in ten for each of the first two groups, and 0.5 eV for the third. By those, the first misses. Without GeO₂'s values, whose miss led us to change Ge's PAW file, the first group was 0.29 eV (26.6%) off, and the first misses. 49 more measured values have no calculated one. A measured peak's assignment to a bonding is itself often inferred, and some were measured on another shell, as Ga's and Ge's 3d. Of the shifts in the first two groups, O's 12 were 0.50 eV (32.1%) off. As a test of the frozen core, HSE06's shifts between gas molecules were set against all-electron ΔSCF in PySCF: O 1s was, on average over 15 shifts, 0.02 eV (1%) off. Each value is one atom's, in one small model, and atoms of one bonding differ by a few tenths of an eV in a glass. The core is frozen but for the hole."], "members": [{"member": "a dangling bond on O, backed by one Si (built at H141), 4.0 Å into the amorphous SiO₂ from interface 1: O140, 0.0 Å from the defect's centre, with bonds to two Si", "HSE06": -2.53, "r²SCAN": -2.5, "PBEsol": -2.3}, {"member": "a dangling bond on O, backed by one Si (built at H141), 4.0 Å into the amorphous SiO₂ from interface 1: O180, 3.6 Å from the defect's centre, with bonds to two Si", "HSE06": -2.49, "r²SCAN": -2.46, "PBEsol": -2.32}, {"member": "a dangling bond on Si, backed by three Si (a centre of the Pb family) (built at H132), 0.8 Å into the Si from interface 1: O183, 3.5 Å from the defect's centre, with bonds to two Si", "HSE06": -0.77, "r²SCAN": -0.74, "PBEsol": -0.68}, {"member": "a dangling bond on Si, backed by three Si (a model of the Pb1 centre) (built at H136), 0.4 Å into the Si from interface 2: O235, 3.4 Å from the defect's centre, with bonds to two Si", "HSE06": -0.83, "r²SCAN": -0.8, "PBEsol": -0.72}, {"member": "a dangling bond on Si, backed by three Si (built at H137), 0.5 Å into the Si from interface 2: O188, 3.5 Å from the defect's centre, with bonds to two Si", "HSE06": -0.61, "r²SCAN": -0.58, "PBEsol": -0.51}], "agreement": {"margin": 0.1, "all methods": {"on_each_member's_sign": {"agree": 5, "disagree": 0}, "on_each_pair's_order": {"agree": 8, "disagree": 0, "too_close_to_tell": 2}}, "r²SCAN against HSE06": {"on_each_member's_sign": {"agree": 5, "disagree": 0}, "on_each_pair's_order": {"agree": 8, "disagree": 0, "too_close_to_tell": 2}, "mean_difference": 0.03, "mean_absolute_difference_as_percent_of_the_mean_size": 2.1, "mean_absolute_difference_in_changes_between_members_as_percent_of_their_mean_size": 0.0}, "PBEsol against HSE06": {"on_each_member's_sign": {"agree": 5, "disagree": 0}, "on_each_pair's_order": {"agree": 8, "disagree": 0, "too_close_to_tell": 2}, "mean_difference": 0.14, "mean_absolute_difference_as_percent_of_the_mean_size": 9.7, "mean_absolute_difference_in_changes_between_members_as_percent_of_their_mean_size": 6.3}}}, {"quantity": "the change that the defect makes in an atom's Si 2p binding energy, in eV, with the defect in charge −1", "methods_and_checks": ["XPS binding energies by ΔSCF in VASP 6.6.1, with plane waves to 420 eV and PAW potentials, in the screened hybrid HSE06, the meta-GGA r²SCAN and the GGA PBEsol, each self-consistent. A binding energy is the total energy with one core electron taken from one atom, less the ground state's, with the atoms held. The valence electrons relax about the hole. The hole is spherical and has no spin, and the other core electrons are frozen, so there are no multiplets, spin–orbit splittings, satellites or widths. The structures were relaxed beforehand in our DFT code's HSE06. The runs have the one k-point (¼, ¼, ¼). The electron leaves the cell, and the hole's periodic images are removed by this study's own solution of Komsa and Pasquarello's model, with the layers' calculated optical permittivities. That leaves a lone hole at its nearest interface, with the thick layer on each side going on for ever, and with any layer of under 8.5 Å between them as it is. No layer has free carriers. The defect has the lowest form that a search found near its site, from starts that were built by rule or proposed by learned potentials. It's named as it was built, and its bonds show what it became. Only a few of the added and near atoms have a hole. Most near ones were picked for a bond to an added atom or for the largest change of their potential in our DFT code, so they aren't typical. Each charge has the spin that a search for lower electronic states found in our DFT code, and keeps it with the hole. Of the charges that stayed at the defect, those given are up to three that HSE06 has lowest as the Fermi level crosses the gap of Si, with the one at its top, and the neutral one of a bare O vacancy. None under −4 was tried, and those over +4 only for some impurities and added protons. The defect's own images are removed by that model too, with static permittivities, and its cell is lined up with the clean stack at the far atoms. Each binding energy is calculated as a difference from the same line in a gas, and put on an absolute scale by the measured Si 2p at 107.3 eV in SiH₄ (as given in Ozaki, arXiv:1607.05544, 2016). A shift uses no measured value. The valence edge of Si is its bulk's, at the layer's middle in the clean stack, in each functional's own bands, and a crystal's includes spin–orbit coupling. Its distance from this cell's last filled level is our DFT code's, with r²SCAN's for PBEsol. A measurement from the Fermi level is higher by that level's height over the edge. Against measurements, this study's HSE06 values (r²SCAN's at metals) were off on average by 0.32 eV (28.4%) in 55 shifts of atoms at interfaces or defects (with the right sign in 50 of the 51 of 0.3 eV or more), 0.33 eV (12.1%) in 16 shifts between layers (with the right sign in 16 of the 16 of 0.3 eV or more) and 0.42 eV (42% of a typical shift of 1 eV) in 38 lines counted from another element's or from a metal's Fermi level. Our marks are 25% with nine right signs in ten for each of the first two groups, and 0.5 eV for the third. By those, the first misses. Without GeO₂'s values, whose miss led us to change Ge's PAW file, the first group was 0.29 eV (26.6%) off, and the first misses. 49 more measured values have no calculated one. A measured peak's assignment to a bonding is itself often inferred, and some were measured on another shell, as Ga's and Ge's 3d. Of the shifts in the first two groups, Si's 36 were 0.20 eV (10.8%) off. As a test of the frozen core, HSE06's shifts between gas molecules were set against all-electron ΔSCF in PySCF: Si 2p was, on average over 5 shifts, 0.26 eV (12%) too large. Each value is one atom's, in one small model, and atoms of one bonding differ by a few tenths of an eV in a glass. The core is frozen but for the hole."], "members": [{"member": "a dangling bond on O, backed by one Si (built at H141), 4.0 Å into the amorphous SiO₂ from interface 1: Si149, 1.8 Å from the defect's centre, with bonds to five O", "HSE06": -1.1, "r²SCAN": -1.07, "PBEsol": -1.02}, {"member": "a dangling bond on Si, backed by three Si (a centre of the Pb family) (built at H132), 0.8 Å into the Si from interface 1: Si125, 0.0 Å from the defect's centre, with bonds to three Si", "HSE06": -1.64, "r²SCAN": -1.62, "PBEsol": -1.4}, {"member": "a dangling bond on Si, backed by three Si (a model of the Pb1 centre) (built at H136), 0.4 Å into the Si from interface 2: Si7, 0.0 Å from the defect's centre, with bonds to three Si", "HSE06": -1.72, "r²SCAN": -1.7, "PBEsol": -1.47}, {"member": "a dangling bond on Si, backed by three Si (built at H137), 0.5 Å into the Si from interface 2: Si1, 0.0 Å from the defect's centre, with bonds to three Si", "HSE06": -1.52, "r²SCAN": -1.5, "PBEsol": -1.26}], "agreement": {"margin": 0.1, "all methods": {"on_each_member's_sign": {"agree": 4, "disagree": 0}, "on_each_pair's_order": {"agree": 5, "disagree": 0, "too_close_to_tell": 1}}, "r²SCAN against HSE06": {"on_each_member's_sign": {"agree": 4, "disagree": 0}, "on_each_pair's_order": {"agree": 5, "disagree": 0, "too_close_to_tell": 1}, "mean_difference": 0.0225, "mean_absolute_difference_as_percent_of_the_mean_size": 1.5, "mean_absolute_difference_in_changes_between_members_as_percent_of_their_mean_size": 1.5}, "PBEsol against HSE06": {"on_each_member's_sign": {"agree": 4, "disagree": 0}, "on_each_pair's_order": {"agree": 5, "disagree": 0, "too_close_to_tell": 1}, "mean_difference": 0.208, "mean_absolute_difference_as_percent_of_the_mean_size": 13.9, "mean_absolute_difference_in_changes_between_members_as_percent_of_their_mean_size": 27.8}}}, {"quantity": "the change that the defect makes in an atom's O 1s binding energy, in eV, with the defect in charge 0", "methods_and_checks": ["XPS binding energies by ΔSCF in VASP 6.6.1, with plane waves to 420 eV and PAW potentials, in the screened hybrid HSE06, the meta-GGA r²SCAN and the GGA PBEsol, each self-consistent. A binding energy is the total energy with one core electron taken from one atom, less the ground state's, with the atoms held. The valence electrons relax about the hole. The hole is spherical and has no spin, and the other core electrons are frozen, so there are no multiplets, spin–orbit splittings, satellites or widths. The structures were relaxed beforehand in our DFT code's HSE06. The runs have the one k-point (¼, ¼, ¼). The electron leaves the cell, and the hole's periodic images are removed by this study's own solution of Komsa and Pasquarello's model, with the layers' calculated optical permittivities. That leaves a lone hole at its nearest interface, with the thick layer on each side going on for ever, and with any layer of under 8.5 Å between them as it is. No layer has free carriers. The defect has the lowest form that a search found near its site, from starts that were built by rule or proposed by learned potentials. It's named as it was built, and its bonds show what it became. Only a few of the added and near atoms have a hole. Most near ones were picked for a bond to an added atom or for the largest change of their potential in our DFT code, so they aren't typical. Each charge has the spin that a search for lower electronic states found in our DFT code, and keeps it with the hole. Of the charges that stayed at the defect, those given are up to three that HSE06 has lowest as the Fermi level crosses the gap of Si, with the one at its top, and the neutral one of a bare O vacancy. None under −4 was tried, and those over +4 only for some impurities and added protons. The defect's own images are removed by that model too, with static permittivities, and its cell is lined up with the clean stack at the far atoms. Each binding energy is calculated as a difference from the same line in a gas, and put on an absolute scale by the measured O 1s at 539.9 eV in H₂O (as given in Huang, J. Chem. Theory Comput., 20, 7990, 2024). A shift uses no measured value. The valence edge of Si is its bulk's, at the layer's middle in the clean stack, in each functional's own bands, and a crystal's includes spin–orbit coupling. Its distance from this cell's last filled level is our DFT code's, with r²SCAN's for PBEsol. A measurement from the Fermi level is higher by that level's height over the edge. Against measurements, this study's HSE06 values (r²SCAN's at metals) were off on average by 0.32 eV (28.4%) in 55 shifts of atoms at interfaces or defects (with the right sign in 50 of the 51 of 0.3 eV or more), 0.33 eV (12.1%) in 16 shifts between layers (with the right sign in 16 of the 16 of 0.3 eV or more) and 0.42 eV (42% of a typical shift of 1 eV) in 38 lines counted from another element's or from a metal's Fermi level. Our marks are 25% with nine right signs in ten for each of the first two groups, and 0.5 eV for the third. By those, the first misses. Without GeO₂'s values, whose miss led us to change Ge's PAW file, the first group was 0.29 eV (26.6%) off, and the first misses. 49 more measured values have no calculated one. A measured peak's assignment to a bonding is itself often inferred, and some were measured on another shell, as Ga's and Ge's 3d. Of the shifts in the first two groups, O's 12 were 0.50 eV (32.1%) off. As a test of the frozen core, HSE06's shifts between gas molecules were set against all-electron ΔSCF in PySCF: O 1s was, on average over 15 shifts, 0.02 eV (1%) off. Each value is one atom's, in one small model, and atoms of one bonding differ by a few tenths of an eV in a glass. The core is frozen but for the hole."], "members": [{"member": "a dangling bond on Si, backed by three O (built at H139), 3.1 Å into the amorphous SiO₂ from interface 1: O208, 3.4 Å from the defect's centre, with bonds to two Si", "HSE06": 0.0, "r²SCAN": 0.0, "PBEsol": 0.0}, {"member": "a dangling bond on Si, backed by three Si (a centre of the Pb family) (built at H132), 1.0 Å into the Si from interface 1: O183, 3.3 Å from the defect's centre, with bonds to two Si", "HSE06": -0.1, "r²SCAN": -0.1}, {"member": "a dangling bond on Si, backed by three Si (a model of the Pb1 centre) (built at H136), 0.7 Å into the Si from interface 2: O235, 3.4 Å from the defect's centre, with bonds to two Si", "HSE06": -0.02, "r²SCAN": -0.03, "PBEsol": -0.04}, {"member": "a dangling bond on Si, backed by three Si (built at H137), 0.8 Å into the Si from interface 2: O188, 3.5 Å from the defect's centre, with bonds to two Si", "HSE06": 0.0, "r²SCAN": 0.0, "PBEsol": -0.01}, {"member": "a dangling bond on Si, backed by two Si and one O (built at H133), 1.3 Å into the Si from interface 1: O181, 1.6 Å from the defect's centre, with bonds to two Si", "HSE06": -0.08, "r²SCAN": -0.09, "PBEsol": -0.09}], "agreement": {"margin": 0.1, "all methods": {"on_each_member's_sign": {"agree": 0, "disagree": 0, "too_close_to_tell": 5}, "on_each_pair's_order": {"agree": 0, "disagree": 0, "too_close_to_tell": 10}}, "r²SCAN against HSE06": {"on_each_member's_sign": {"agree": 0, "disagree": 0, "too_close_to_tell": 5}, "on_each_pair's_order": {"agree": 0, "disagree": 0, "too_close_to_tell": 10}, "mean_difference": -0.004, "mean_absolute_difference_as_percent_of_the_mean_size": null, "mean_absolute_difference_in_changes_between_members_as_percent_of_their_mean_size": null}, "PBEsol against HSE06": {"on_each_member's_sign": {"agree": 0, "disagree": 0, "too_close_to_tell": 4}, "on_each_pair's_order": {"agree": 0, "disagree": 0, "too_close_to_tell": 6}, "mean_difference": -0.01, "mean_absolute_difference_as_percent_of_the_mean_size": null, "mean_absolute_difference_in_changes_between_members_as_percent_of_their_mean_size": null}}}, {"quantity": "the change that the defect makes in an atom's O 1s binding energy, in eV, with the defect in charge +1", "methods_and_checks": ["XPS binding energies by ΔSCF in VASP 6.6.1, with plane waves to 420 eV and PAW potentials, in the screened hybrid HSE06, the meta-GGA r²SCAN and the GGA PBEsol, each self-consistent. A binding energy is the total energy with one core electron taken from one atom, less the ground state's, with the atoms held. The valence electrons relax about the hole. The hole is spherical and has no spin, and the other core electrons are frozen, so there are no multiplets, spin–orbit splittings, satellites or widths. The structures were relaxed beforehand in our DFT code's HSE06. The runs have the one k-point (¼, ¼, ¼). The electron leaves the cell, and the hole's periodic images are removed by this study's own solution of Komsa and Pasquarello's model, with the layers' calculated optical permittivities. That leaves a lone hole at its nearest interface, with the thick layer on each side going on for ever, and with any layer of under 8.5 Å between them as it is. No layer has free carriers. The defect has the lowest form that a search found near its site, from starts that were built by rule or proposed by learned potentials. It's named as it was built, and its bonds show what it became. Only a few of the added and near atoms have a hole. Most near ones were picked for a bond to an added atom or for the largest change of their potential in our DFT code, so they aren't typical. Each charge has the spin that a search for lower electronic states found in our DFT code, and keeps it with the hole. Of the charges that stayed at the defect, those given are up to three that HSE06 has lowest as the Fermi level crosses the gap of Si, with the one at its top, and the neutral one of a bare O vacancy. None under −4 was tried, and those over +4 only for some impurities and added protons. The defect's own images are removed by that model too, with static permittivities, and its cell is lined up with the clean stack at the far atoms. Each binding energy is calculated as a difference from the same line in a gas, and put on an absolute scale by the measured O 1s at 539.9 eV in H₂O (as given in Huang, J. Chem. Theory Comput., 20, 7990, 2024). A shift uses no measured value. The valence edge of Si is its bulk's, at the layer's middle in the clean stack, in each functional's own bands, and a crystal's includes spin–orbit coupling. Its distance from this cell's last filled level is our DFT code's, with r²SCAN's for PBEsol. A measurement from the Fermi level is higher by that level's height over the edge. Against measurements, this study's HSE06 values (r²SCAN's at metals) were off on average by 0.32 eV (28.4%) in 55 shifts of atoms at interfaces or defects (with the right sign in 50 of the 51 of 0.3 eV or more), 0.33 eV (12.1%) in 16 shifts between layers (with the right sign in 16 of the 16 of 0.3 eV or more) and 0.42 eV (42% of a typical shift of 1 eV) in 38 lines counted from another element's or from a metal's Fermi level. Our marks are 25% with nine right signs in ten for each of the first two groups, and 0.5 eV for the third. By those, the first misses. Without GeO₂'s values, whose miss led us to change Ge's PAW file, the first group was 0.29 eV (26.6%) off, and the first misses. 49 more measured values have no calculated one. A measured peak's assignment to a bonding is itself often inferred, and some were measured on another shell, as Ga's and Ge's 3d. Of the shifts in the first two groups, O's 12 were 0.50 eV (32.1%) off. As a test of the frozen core, HSE06's shifts between gas molecules were set against all-electron ΔSCF in PySCF: O 1s was, on average over 15 shifts, 0.02 eV (1%) off. Each value is one atom's, in one small model, and atoms of one bonding differ by a few tenths of an eV in a glass. The core is frozen but for the hole."], "members": [{"member": "a dangling bond on Si, backed by three O (built at H139), 3.4 Å into the amorphous SiO₂ from interface 1: O208, 1.8 Å from the defect's centre, with bonds to three Si", "HSE06": 2.76, "r²SCAN": 2.7, "PBEsol": 2.59}, {"member": "a dangling bond on Si, backed by two Si and one O (built at H133), 1.7 Å into the Si from interface 1: O181, 1.6 Å from the defect's centre, with bonds to two Si", "HSE06": 0.91}]}]}